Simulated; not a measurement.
{"formula": "HfPd", "space_group": "Pm-3m", "property": "electron–phonon coupling and superconductivity", "method": {"name": "An attempt at harmonic phonons and their coupling to the electrons by linear response in r²SCAN, without spin–orbit coupling", "program": "dft", "known_error": "In our tests, several metals that have been made had an imaginary phonon in PBEsol, and of the 48 that didn't, three had one in r²SCAN."}, "values": {"electron_phonon_coupling_lambda": null, "superconducting_temperature_K": null}, "structure": {"cell": {"a": 3.309}, "sites": [["Hf", "1a", 0, 0, 0], ["Pd", "1b", 0.5, 0.5, 0.5]], "relaxed_in": "r²SCAN", "starting_structure": "a calculated one from the Open Quantum Materials Database"}, "ground_state": {"method": "r²SCAN", "program": "dft", "energy_above_hull_meV_per_atom": 87, "magnetic_order": "none"}, "notes_on_the_results": {"notes": ["No value is given. In r²SCAN it has an imaginary harmonic phonon, of 6.1i meV at q = (0.33, 0.33, 0.33) in the reciprocal axes of the cell that is given. The crystal may distort, or be held by its atoms' own motion, or the functional may be wrong. In that phonon, Pd has 91% of the atoms' mean square displacement. Of the mean square motion between Pd and its nearest neighbours (Hf), 20% is along the bonds and the rest across them.", "The remaining notes are on the crystal's structure and ground state.", "The crystal lies 87 meV per atom above another structure of this formula, one built by analogy in space group Cmcm."]}, "run_times": {"this_property": ["r²SCAN single point (2 atoms, 256 k-points): 2 s on 4 vCPUs (AMD EPYC).", "r²SCAN relaxation, 2 runs (2 atoms): 8 s (2,916 k-points, 3 steps) and 11 s (5,488 k-points, 2 steps) on 4 vCPUs (Intel Xeon).", "r²SCAN DFPT electron–phonon coupling with its ground state, Boltzmann resistivity and Eliashberg equations, stopped early after an imaginary phonon (2 atoms, 1,458 k-points, 54-point q-mesh): 80 s on 16 vCPUs (Intel Xeon).", "Together these used 23 vCPU-minutes."]}}